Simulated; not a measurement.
{"formula": "Mg2Rh3Sb", "space_group": "P-3m1", "property": "plasma frequency and Fermi velocity", "method": {"name": "r²SCAN", "program": "The DFT code and BoltzTraP2 26.3.1", "known_error": "In our tests on 28 metals, its plasma frequencies missed the measured ones by 13% in the median and were mostly too high, most of all in the magnets Fe and FeSn, at 1.7 and 2.6 times the measured."}, "notes": ["BoltzTraP2 interpolated the bands from 231 irreducible k-points. The sums over the Fermi surface are at 300 K, without spin–orbit coupling. The plasma frequency is Drude's, unscreened. All electrons are taken to have one mean free path λ, which isn't calculated. Correlations that make electrons heavier are left out."], "structure": {"cell": {"a": 4.424, "c": 5.396}, "sites": [["Mg", "2d", "1/3", "2/3", 0.1518], ["Rh", "1a", 0, 0, 0], ["Rh", "2d", "1/3", "2/3", 0.6573], ["Sb", "1b", 0, 0, 0.5]], "relaxed_in": "r²SCAN", "starting_structure": "a calculated one from the Open Quantum Materials Database"}, "values": {"plasma_frequency_eV": 4.03, "rms_fermi_velocity_1e5_m_per_s": 5.35, "resistivity_times_mean_free_path_1e-16_ohm_m2": 19.3, "lowest_plasma_frequency_eV": 3.95, "highest_plasma_frequency_eV": 4.19, "resistivity_times_mean_free_path_along_best_axis_1e-16_ohm_m2": 19.2, "resistivity_times_mean_free_path_along_worst_axis_1e-16_ohm_m2": 19.3}, "ground_state": {"method": "r²SCAN", "program": "dft", "energy_above_hull_meV_per_atom": 0, "magnetic_order": "none"}, "notes_on_the_results": {"notes": ["The plasma frequency is 3.95 eV in the ab plane and 4.19 along c, with a root mean square of 4.03. On their own k-mesh, these sums have 0.33 states per eV and atom at the Fermi level.", "The resistivity times λ is 19.2 × 10⁻¹⁶ Ω m² in the ab plane and 19.3 along c, with a harmonic mean of 19.3."]}, "run_times": {"this_property": ["r²SCAN single point with band energies, 3 runs (6 atoms, 486 k-points): from 12 s (bands at 101 k-points) to 20 s (bands at 320 k-points) on 4 vCPUs (AMD EPYC), summing to 45 s.", "BoltzTraP2, band interpolation and Boltzmann transport, 2 runs (6 atoms): 10 s (4 bands, 101 irreducible k-points) and 10 s (6 bands, 231 irreducible k-points) on 4 vCPUs (AMD EPYC).", "Together these used 4.3 vCPU-minutes."]}}